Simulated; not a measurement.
{"formula": "Mg3PN", "space_group": "P2_1/m", "property": "band gap", "method": {"name": "HSE06, without phonons or spin–orbit coupling, but for the values that name the coupling", "program": "dft", "known_error": "In our tests on 150 semiconductors to which it gave 1 to 4 eV, HSE06 missed the measured gap by 0.3 eV on average, and was up to about 1 eV too narrow in ionic ones."}, "caution": "The crystal's structure or ground state is in some doubt; see the notes after the results.", "structure": {"cell": {"a": 6.432, "b": 4.092, "c": 7.117, "beta": 108.15}, "sites": [["Mg", "2e", 0.044, 0.25, 0.13], ["Mg", "2e", 0.3122, 0.25, 0.8415], ["Mg", "2e", 0.6883, 0.25, 0.6272], ["P", "2e", 0.4977, 0.25, 0.2524], ["N", "2e", 0.9938, 0.25, 0.8224]], "relaxed_in": "r²SCAN", "starting_structure": "a calculated one from the Alexandria database"}, "values": {"band_gap_eV": 2.34, "gap_type": "direct", "valence_top_at": "Γ", "conduction_bottom_at": "Γ", "least_direct_gap_eV": 2.34, "band_gap_with_spin_orbit_eV": 2.33}, "ground_state": {"method": "r²SCAN", "program": "dft", "energy_above_hull_meV_per_atom": 77, "band_gap_eV": 2.03, "magnetic_order": "none"}, "notes_on_the_results": {"notes": ["The gap with spin–orbit coupling is HSE06's, less the 0.01 eV that the coupling takes from the gap in r²SCAN on this structure.", "The remaining notes are on the crystal's structure and ground state.", "The crystal lies 77 meV per atom above another structure of this formula, one built by analogy with a form of Ca₃AsN, in space group Pnma."]}, "run_times": {"this_property": ["HSE06 single point with band energies (10 atoms, 54 k-points, bands at 5 k-points): 16 s on 16 vCPUs (Intel Xeon).", "r²SCAN+SOC single point with band energies (10 atoms, 54 k-points, with a search for the band edges over many further k-points): 12 s on 16 vCPUs (Intel Xeon).", "Together these used 7.5 vCPU-minutes.", "Of these, the runs added for a study of the band edges with spin–orbit coupling (methods run: r²SCAN+SOC) used 3.2 vCPU-minutes.", "A calculation may also rest on runs that weren't added for it."]}}